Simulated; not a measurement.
{"what": "The least recoil energy that knocks HfF off a surface, as in sputtering and in the ion step of plasma atomic layer etching", "surface": "hydroxylated monoclinic HfO₂(-111), with 2.3 terminal OH and 2.3 bridging OH per nm², then modified (OH replaced by F: 4 in the cell, or 3.1 per nm²)", "kick": "It's given to the group HfF, led by its Hf, along the outward normal. All its atoms get the same velocity, whereas a real collision usually hits one. Of a recoil of the Hf alone, only 90% would be the motion of the group as a whole, so its threshold could be quite different.", "series": "Other records change the material, its ending, the modifier, its coverage, the kicked atoms or the angle.", "method": "Born–Oppenheimer molecular dynamics in plane-wave PAW DFT, with r²SCAN in VASP, a cutoff of 400 eV and no dipole correction. It has Γ alone, Gaussian smearing of 0.08 eV, whose free energy it follows, and the PAW files F, H, Hf_pv and O.", "search": "The kicked atoms are given one common velocity, and the rest start still, at 0 K. Velocity Verlet moves them on VASP's forces, with no thermostat and a time step that keeps each move under about 0.1 Å. As bonds stretch, the electrons are solved again from spin-polarised starts, and a lower state is taken. A trial near the threshold then goes back to about where that state became the lower. The energy that it still gains is added to the outward motion of the kicked atoms and their ligands. A trial ends once the leading atom has turned back, or has come clear, with whatever it carries, by 2.5 Å more than the covalent radii's sum and at least 4 Å, or by 0.8 Å less once it's over the whole slab and pulled by under 0.2 eV/Å. One that does neither in 1.6 ps or 700 steps, or that nears the slab's next image, counts as not leaving. One that is clear counts as leaving if it has energy to spare. That is its kinetic energy along the normal, less the binding that remains and the numerical drift of the total energy, of which a hot molecule, or one with atoms that weren't kicked, is charged only its rise's share. The binding comes from the slab and the fragment calculated apart, each neutral and as it stands. Kicks are tried until one that takes it off and one that doesn't lie within 6%. That assumes that a stronger kick never does less, which can fail where the atom runs into others or can take them with it. Where that seemed likely, a weaker kick was tried too.", "limits": "This is one site and one direction, and counts only the first flight. What leaves is taken to be neutral, and the electrons stay in their lowest state that was found. Their total spin is free to change, which a real flight may be too quick for, and would then cost more. There are no vibrations, which would spread the threshold, and no spin–orbit coupling, which would lower it for a heavy open-shell atom. It isn't the ion energy at which sputtering begins, since an ion passes on only part of its energy, and that has to be turned outwards.", "check_against_measurements": "Three thresholds in r²SCAN were checked against electron-beam damage. A threshold's largest part is the energy to free an atom, which was checked by 24 elements' cohesive energies, without zero-point or spin–orbit terms. In r²SCAN those are a mean of 0.36 eV (6%) off, and the differences between elements 0.51 eV (25%), of which 94% have the right sign. The three thresholds meet the marks that were set beforehand, and those differences miss theirs, of 20%. Neither check has a surface of this sort, so it's unchecked.", "slab": "Hf₃₆F₄H₈O₇₄, over 131 Å². The slab was cut from the bulk crystal, with 3 trilayers, of which the lowest is held. Water was split on it, at places that were sought with the learned potential PET-MAD and ranked in r²SCAN+rVV10. Its back has the same ending, which is held too. Of the surface before its modification: A terminal OH can lean over to bridge two Hf at almost no change of energy, so an adsorbate can move it. On the like face of ZrO₂ every OH is bridging. The modified layer is the lowest, in r²SCAN+rVV10 in our DFT code, of those that learned potentials proposed after 5,264 trial structures. A plasma leaves a layer that is less ordered, and often thicker. Its lattice is r²SCAN+rVV10's, from our DFT code. Its free atoms were relaxed in r²SCAN in VASP, to a largest force of 0.03 eV/Å.", "threshold_in_r²SCAN": {"eV": 22.0, "between_eV": [21.42, 22.6], "found": "as the middle of those two kicks, to within 2.7%", "the_Hf_leaves_just_above_it_as": "HfF₂O"}, "the_kicked_atoms": {"about": "In r²SCAN, before the kick. Bonds are judged by distance, up to 1.25 times the covalent radii's sum, but none is counted between a compound's cations, and only one for an H on a non-metal. Bader's charges scatter by about 0.1 e between like atoms.", "kicked_mass_Da": 197.5, "depth_of_the_Hf_under_the_highest_atom_Å": 1.85, "bonds_to_the_rest_Å": {"Hf–O": [2.13, 2.16, 2.17, 2.2, 2.33], "Hf–F": [2.18]}, "bonds_within_the_group_Å": {"Hf–F": [1.91]}, "Bader_charges_e": {"the_kicked_Hf": 2.7, "the_whole_group": 2.01, "mean_of_the_atoms_that_hold_it": {"F": -0.74, "O": -1.31}}, "the_slab's_gap_on_these_k_points_eV": 4.91}, "frozen_removal_energy": {"about": "The energy to take the kicked atoms far away with every atom frozen, theirs and the slab's, as single points on the r²SCAN structure. The slab and the free atoms are each neutral, and each the lowest that a few starting spins led to. The other methods start from r²SCAN's electronic states, and only rVV10 has long-range dispersion. Nothing relaxes, so it's more than a desorption energy.", "eV": {"r²SCAN": 20.57, "r²SCAN+rVV10": 20.93, "PBEsol": 20.24, "RPBE": 18.09, "HSE06": 20.63}, "the_methods": "agree that it costs energy", "spread_eV": 2.84, "spread_%_of_r²SCAN's": 13.8, "moments_in_r²SCAN_μB": {"free HfF": 1, "the slab that is left": 3.0}}, "trials_in_r²SCAN": [{"kick_eV": 21.42, "outcome": "the Hf turned back", "after_fs": 309, "steps_calculated": 206, "highest_rise_of_the_group's_centre_Å": 4.61, "drift_of_the_total_energy_%_of_the_kick": 4.1}, {"kick_eV": 22.6, "outcome": "HfF₂O leaves", "after_fs": 286, "steps_calculated": 191, "highest_rise_of_the_group's_centre_Å": 5.85, "binding_that_remains_eV": -0.1, "spare_eV": 1.35, "drift_of_the_total_energy_%_of_the_kick": 3.0}, {"kick_eV": 24.96, "outcome": "HfF₂O leaves", "after_fs": 201, "steps_calculated": 134, "highest_rise_of_the_group's_centre_Å": 5.6, "kinetic_energy_along_the_normal_eV": 4.69, "binding_that_remains_eV": 0.29, "spare_eV": 4.14, "drift_of_the_total_energy_%_of_the_kick": 2.2}, {"kick_eV": 29.09, "outcome": "HfF₂O leaves", "after_fs": 147, "steps_calculated": 98, "highest_rise_of_the_group's_centre_Å": 5.11, "kinetic_energy_along_the_normal_eV": 9.12, "binding_that_remains_eV": 0.34, "spare_eV": 8.52, "drift_of_the_total_energy_%_of_the_kick": 1.5}], "the_slowest_flight_that_left": {"about": "In r²SCAN, after the kick of 22.6 eV. The rise, the kinetic energy and the pull are along the normal, for the centre of mass of the kicked atoms with any ligands that hung on them, less any that have broken away. Their moment is that within the PAW spheres, which hold only part of it.", "columns": ["fs", "rise_Å", "kinetic_energy_eV", "the_cell's_potential_energy_eV", "pull_back_eV_per_Å", "moment_μB"], "rows": [[11.8, 0.55, 21.04, 1.48, 4.86, 0.0], [22.3, 1.01, 18.44, 3.35, 6.18, 0.0], [35.8, 1.55, 14.86, 5.37, 7.08, 0.0], [49.3, 2.03, 11.21, 8.08, 8.02, 0.0], [65.8, 2.53, 7.33, 10.91, 7.07, 0.0], [86.8, 3.03, 4.77, 13.04, 4.36, 0.0], [113.8, 3.52, 2.13, 12.83, 3.83, 0.0], [148.3, 4.01, 2.55, 14.59, -1.25, 0.0], [179.8, 4.52, 2.43, 14.71, 1.94, 0.0], [214.3, 5.0, 1.75, 15.79, 2.27, 0.0], [256.3, 5.51, 1.53, 16.52, 1.99, 0.0]], "hardest_pull_eV_per_Å": 8.1, "at_a_rise_of_Å": 2.18, "as_HfF₂O_comes_clear": {"angle_from_the_normal_deg": 39, "kinetic_energy_of_its_sideways_motion_eV": 0.95, "kinetic_energy_of_its_rotation_and_vibration_eV": 0.89, "kinetic_energy_of_the_slab_eV": 3.33, "largest_move_of_an_atom_of_the_slab_Å": 2.71}}, "tests_of_the_method": {"The frozen removal energy in r²SCAN on a shifted 2×2 mesh": {"eV": 20.58, "difference_eV": 0.01, "difference_%": 0.0}}, "structure": {"about": "In Å, with atoms counted from 0.", "cell": [[11.87, 0.0, 0.0], [-4.945, 11.033, 0.0], [0.0, 0.0, 25.2]], "symbols": ["H", "H", "H", "O", "O", "O", "H", "H", "H", "O", "O", "O", "O", "O", "O", "O", "O", "O", "Hf", "Hf", "Hf", "O", "O", "O", "Hf", "Hf", "Hf", "Hf", "Hf", "Hf", "O", "O", "O", "Hf", "Hf", "Hf", "O", "O", "O", "O", "O", "O", "O", "O", "O", "O", "O", "O", "O", "O", "O", "O", "O", "O", "Hf", "Hf", "Hf", "Hf", "Hf", "Hf", "O", "O", "O", "Hf", "Hf", "Hf", "O", "O", "O", "Hf", "Hf", "Hf", "O", "O", "O", "O", "O", "O", "O", "O", "O", "O", "O", "O", "O", "O", "O", "O", "O", "O", "Hf", "Hf", "Hf", "O", "O", "O", "Hf", "Hf", "Hf", "Hf", "Hf", "Hf", "O", "O", "O", "Hf", "Hf", "Hf", "O", "O", "O", "O", "O", "O", "O", "O", "F", "F", "F", "F", "H", "H"], "positions": [[0.148, 4.439, 2.0], [6.411, 8.122, 2.001], [5.751, 0.775, 2.004], [0.933, 4.409, 2.553], [7.196, 8.091, 2.554], [6.536, 0.742, 2.556], [1.708, 5.995, 2.787], [-3.897, 9.674, 2.787], [7.313, 2.317, 2.789], [2.221, 6.74, 3.193], [-3.384, 10.418, 3.194], [7.827, 3.063, 3.194], [-0.62, 7.793, 3.717], [10.59, 0.437, 3.717], [4.985, 4.115, 3.717], [4.84, 7.878, 3.891], [4.18, 0.523, 3.891], [-1.425, 4.201, 3.891], [9.5, 2.307, 4.263], [-1.71, 9.662, 4.263], [3.895, 5.984, 4.263], [2.403, 9.348, 4.307], [8.008, 5.67, 4.308], [1.743, 1.992, 4.309], [-1.849, 6.241, 4.467], [4.416, 9.918, 4.467], [3.756, 2.563, 4.468], [0.655, 3.841, 4.484], [6.92, 7.519, 4.484], [6.26, 0.164, 4.485], [-2.957, 8.05, 4.527], [8.253, 0.694, 4.528], [2.648, 4.372, 4.528], [1.168, 7.764, 4.787], [0.508, 0.409, 4.787], [6.774, 4.087, 4.787], [0.213, 5.793, 5.187], [6.478, 9.47, 5.187], [5.817, 2.116, 5.188], [-0.556, 2.245, 5.378], [5.71, 5.923, 5.378], [0.104, 9.6, 5.378], [2.897, 6.879, 5.728], [-2.708, 10.556, 5.728], [8.502, 3.201, 5.728], [-1.892, 6.47, 6.438], [4.371, 10.136, 6.429], [3.712, 2.773, 6.419], [6.619, 0.146, 6.789], [7.283, 7.517, 6.828], [1.009, 3.858, 6.78], [0.866, 7.659, 6.944], [6.469, 3.99, 6.942], [0.189, 0.291, 6.934], [-0.13, 5.662, 7.27], [5.504, 1.974, 7.284], [6.156, 9.341, 7.289], [5.985, 5.97, 7.611], [-0.274, 2.291, 7.532], [0.377, 9.644, 7.572], [4.224, 0.409, 7.543], [4.885, 7.768, 7.554], [-1.394, 4.089, 7.534], [-2.688, 10.859, 7.73], [2.935, 7.214, 7.741], [8.51, 3.494, 7.748], [9.644, 1.675, 7.736], [-1.588, 9.023, 7.712], [4.009, 5.374, 7.717], [-2.848, 7.463, 8.014], [8.358, 0.117, 7.979], [2.771, 3.78, 7.933], [8.039, 5.466, 8.346], [2.412, 9.167, 8.348], [1.754, 1.797, 8.281], [1.632, 5.659, 8.519], [7.232, 1.962, 8.482], [-3.97, 9.32, 8.549], [-1.06, 6.582, 8.879], [5.159, 10.247, 8.847], [4.536, 2.978, 8.814], [5.991, 6.267, 9.632], [0.366, 9.947, 9.598], [-0.211, 2.734, 9.538], [-2.327, 10.931, 9.824], [8.809, 3.519, 9.908], [3.254, 7.257, 9.912], [-3.209, 7.347, 10.091], [3.074, 11.072, 10.056], [2.39, 3.645, 9.992], [2.114, 9.077, 10.488], [7.734, 5.368, 10.462], [1.508, 1.698, 10.441], [0.14, 5.068, 11.091], [6.383, 8.835, 11.161], [5.578, 1.379, 10.78], [-3.563, 9.377, 10.719], [7.563, 1.94, 10.794], [2.031, 5.638, 10.569], [-1.08, 6.863, 10.829], [5.161, 10.619, 10.784], [4.483, 3.224, 10.772], [0.95, 7.439, 10.943], [6.494, 3.774, 10.953], [0.204, 0.151, 10.606], [-1.25, 3.465, 11.033], [-0.676, 10.836, 11.114], [4.977, 7.243, 11.273], [-1.515, 8.811, 11.256], [3.884, 5.182, 11.344], [9.697, 1.585, 11.355], [-2.315, 5.311, 11.504], [3.913, 9.12, 11.458], [3.266, 1.729, 11.51], [1.048, 10.05, 12.111], [0.386, 2.55, 12.081], [4.547, 7.116, 13.127], [7.398, 1.477, 12.688], [6.793, 6.3, 12.02], [-2.889, 10.514, 12.315], [0.271, 1.927, 12.81], [1.565, 10.713, 12.608]], "held_atoms": [0, 1, 2, 3, 4, 5, 6, 7, 8, 9, 10, 11, 12, 13, 14, 15, 16, 17, 18, 19, 20, 21, 22, 23, 24, 25, 26, 27, 28, 29, 30, 31, 32, 33, 34, 35, 36, 37, 38, 39, 40, 41, 42, 43, 44], "kicked_atoms": [107, 116], "direction_of_the_kick": [0, 0, 1], "moves_of_over_0.2_Å_by_the_end_of_the_trial_at_22.6_eV": {"Hf 64": [-0.04, -0.09, 0.28], "O 66": [0.09, -0.04, 0.18], "O 74": [0.02, 0.15, 0.14], "O 81": [0.08, -0.93, 0.0], "O 82": [-0.16, -0.21, 0.01], "O 83": [0.19, 0.32, 0.12], "O 84": [0.14, 0.15, 0.06], "O 86": [-0.27, 0.1, 0.31], "O 87": [-0.22, 0.0, -0.07], "O 88": [0.08, -0.23, 0.26], "O 89": [0.4, 0.21, 0.28], "Hf 90": [-0.22, -0.01, 0.03], "Hf 91": [0.14, -0.21, -0.13], "Hf 92": [0.27, 0.28, 0.15], "O 93": [-0.08, 0.02, 0.59], "O 94": [0.04, 0.43, 0.39], "Hf 97": [0.17, -0.13, 0.16], "Hf 98": [-0.11, 0.48, 1.08], "Hf 100": [0.32, 0.16, -0.08], "Hf 101": [0.38, -0.15, -0.02], "O 102": [-0.29, 0.27, 0.45], "O 103": [0.22, -0.19, 0.45], "O 104": [0.11, 0.2, -0.39], "Hf 105": [0.21, 0.08, 0.25], "Hf 106": [-0.15, -0.02, 0.2], "Hf 107": [-1.6, 0.11, 6.05], "O 108": [-0.23, -0.04, 0.16], "O 109": [-1.35, 1.01, 2.12], "O 112": [-0.33, -0.26, 4.89], "O 113": [0.23, 0.09, 0.24], "O 115": [0.08, -0.21, 0.08], "F 116": [-3.07, 0.01, 3.96], "F 117": [0.21, -0.23, 0.12], "F 118": [-2.3, -0.02, 4.24], "F 119": [0.15, 0.42, 0.01], "H 120": [0.41, 0.23, 0.27]}}, "run_times": ["r²SCAN relaxation in VASP (122 atoms): 883 s on 32 vCPUs (AMD EPYC).", "single point in VASP (r²SCAN), 7 runs (118 to 122 atoms): 145 to 3,045 s each on 32 vCPUs (AMD EPYC, Intel Xeon).", "single points of a free atom or molecule in VASP, in several spin states (r²SCAN), 4 runs (2 to 4 atoms): 119 to 191 s each on 16 vCPUs (AMD EPYC, Intel Xeon).", "a leg of a r²SCAN trajectory in VASP, 15 runs (122 atoms): 1,827 to 4,983 s each on 32 vCPUs (AMD EPYC, Intel Xeon).", "single points in VASP (r²SCAN, r²SCAN+rVV10, PBEsol, RPBE), 2 runs (120 to 122 atoms): 297 to 836 s each on 32 vCPUs (AMD EPYC, Intel Xeon).", "single points of a free atom or molecule in VASP, in several spin states (r²SCAN, r²SCAN+rVV10, PBEsol, RPBE) (2 atoms): 316 s on 16 vCPUs (Intel Xeon).", "r²SCAN single point in VASP, with Bader's charges by critic2 (122 atoms): 197 s on 32 vCPUs (Intel Xeon).", "single points in VASP (r²SCAN, HSE06), 2 runs (120 to 122 atoms): 868 to 3,374 s each on 32 vCPUs (Intel Xeon).", "single points of a free atom or molecule in VASP, in several spin states (r²SCAN, HSE06) (2 atoms): 177 s on 16 vCPUs (AMD EPYC)."]}